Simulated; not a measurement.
{"material": "RhAs on AlGaN₂(0001)", "family": "contacts to nitride semiconductors", "design": {"semiconductor": "AlGaN2", "face": "(0001)", "contact": "RhAs"}, "name": "RhAs on AlGaN₂(0001)", "semiconductor": "AlGaN2", "semiconductor_face": "(0001)", "contact": "RhAs", "contact_structure": "relaxed from COD 9017395", "contact_space_group": "Pnma", "spin": "none, so any magnetic order is left out", "terminating_element": null, "segregated_element": null, "method": "Periodic cells of alternating semiconductor and contact, each with two interfaces and its own orientation of the contact, which takes the strain. The learned potential PET-MAD chose each cell's endings and arrangement. Our DFT code then relaxed all but the semiconductor's middle in r²SCAN (PAW, 480 eV). A barrier joins r²SCAN's Fermi level to the bulk's HSE06 band edges through the electrostatic potential in that middle, with spin–orbit coupling in the valence edge. It is the named face's, and the interface energy is the mean of that face's and the opposite one's. The interface energy is against the bulk semiconductor and the strained contact, whose strain energy is the learned potential's, at the chemical potentials given, which are in the middle of any range that is left free, and against the pure element for any added atoms. That with no reservoir has each cell at the potentials that favour it least, of those that the two crystals allow with the difference between the two mixed elements held as given. A relaxation has settled once its forces are under 0.12 eV/Å and the next step promises under 0.03 eV, or once they are under 0.35 eV/Å and two steps have gained under 0.03 eV.", "check_against_measurements": {"summary": "This method failed its comparison with measurements on such contacts. Against published electron barriers of 13 contacts on GaN and AlN, it was 1.16 eV off (root mean square), though studies of n-type and p-type layers differ by more than that among themselves. Within one study, the difference between two contacts was 1.00 eV off, which is worse than the 0.42 eV of predicting none. AlGaN₂, BN, most compounds and interface energies are unchecked. That comparison came before the search was made to favour stoichiometric faces, and a rerun of most of its cases was still worse than predicting none. The calculated gaps of GaN and AlN are 3.15 and 5.61 eV, against a measured 3.43 (Liu et al., MRS Proceedings) and 6.02 (Physical Review B 82, 075208, 2010). So these values are this method's, and aren't known to be a real contact's.", "properties": {}}, "notes": ["with one cell, the barrier is that of the arrangement found, and another search could give a different one", "across this face the ordered alloy is a stack of pure planes, and each face is tried with only three of its four endings, so which parent compound's layer the contact meets, and a surplus of up to a plane, needn't be a preference", "on this polar face the barrier is rough, as the potential's slope in the semiconductor's middle is followed in a straight line to the face", "arsenic's chemical potential is against its layers as r²SCAN relaxed them, which lie much further apart than in grey arsenic", "every interface is clean and at 0 K; the search lets the outer 3 to 4 Å of each crystal mix, which for a reactive metal can take up most or all of the contact, as that may be only 11 Å thick", "the search is short and can miss the lowest arrangement, and the barriers have no image lowering or band bending", "the k-mesh is shifted to leave out the zone's centre, so states at a band's very edge aren't sampled; a negative barrier means that the Fermi level lies in the band, and its size is rough", "VASP supplied the band edges' small steps from the k-mesh to the true extrema, and the spin–orbit shift", "the two mixed elements' chemical potentials differ as the energies of formation of AlN and GaN do, or as nearly as the contact allows", "in choosing the cells, any more or less N than a stoichiometric face has was priced at whichever end of the semiconductor's range of chemical potentials favours it least", "AlGaN₂ is an ordered crystal, which stands for the alloy with equal parts", "the search could add or remove outer atoms, so the element that meets the contact needn't be the one that usually ends this face"], "electron_barrier_eV": 2.05, "hole_barrier_eV": 2.13, "hse06_band_gap_eV": 4.18, "interface_energy_J_per_m2": 1.22, "interface_energy_with_no_reservoir_J_per_m2": 1.22, "values_are": "means over the cells", "cells_without_a_result": 0, "barrier_standard_error_eV": 0.27, "barrier_standard_error_is": "from the 0.27 eV by which such a contact's cells usually scatter", "chemical_potentials_against_the_elements_eV": {"Al": -2.6, "Ga": -0.65, "N": -0.65, "Rh": -0.52, "As": -0.52}, "cells": [{"contact_face": "(010)", "contact_strains_percent": [3.3, -4.0], "area_angstrom2": 34.3, "formula": "Al16As16Ga20N36Rh16", "electron_barrier_eV": 2.05, "hole_barrier_eV": 2.13, "interface_energy_J_per_m2": 1.22, "rough_electron_barrier_at_the_opposite_face_eV": 1.49, "k_mesh": [6, 4, 1], "largest_force_eV_per_angstrom": 0.028, "relaxation_settled": true, "thickest_mixed_layer_angstrom": 0.0, "contact_atoms": 32, "contact_atoms_over_3.6_angstrom_from_the_semiconductors": 24, "structure_from_the_learned_potential": {"lattice_angstrom": [[0.0, 5.448, 0.0], [-6.291, 0.0, 0.0], [0.002, -2.257, 37.972]], "species": ["As", "As", "Rh", "Rh", "Rh", "Rh", "As", "As", "N", "N", "N", "N", "Ga", "Ga", "Ga", "Ga", "N", "N", "N", "N", "Al", "Al", "Al", "Al", "N", "N", "N", "N", "Ga", "Ga", "Ga", "Ga", "N", "N", "N", "N", "Al", "Al", "Al", "Al", "N", "N", "N", "N", "Ga", "Ga", "Ga", "Ga", "N", "N", "N", "N", "Al", "Al", "Al", "Al", "N", "N", "N", "N", "Ga", "Ga", "Ga", "Ga", "N", "N", "N", "N", "Al", "Al", "Al", "Al", "N", "N", "N", "N", "Ga", "Ga", "Ga", "Ga", "As", "As", "Rh", "Rh", "Rh", "Rh", "As", "As", "Rh", "As", "As", "Rh", "As", "As", "Rh", "Rh", "Rh", "As", "As", "Rh", "As", "As", "Rh", "Rh"], "cartesian_positions_angstrom": [[-1.296, 1.808, -14.245], [-3.421, 4.537, -14.241], [-5.739, 3.496, -14.078], [-5.266, 0.772, -14.07], [-2.057, 3.339, -12.591], [-2.654, 0.615, -12.587], [-0.414, 5.16, -12.391], [-4.3, 2.436, -12.393], [-0.003, 5.405, -10.544], [-4.714, 2.682, -10.546], [-1.599, 2.76, -10.491], [-3.12, 0.035, -10.488], [-4.67, 4.552, -9.917], [-0.047, 1.829, -9.918], [-3.105, 1.804, -9.792], [-1.612, 4.528, -9.791], [-4.719, 4.532, -7.945], [-6.29, 1.808, -7.945], [-1.569, 4.545, -7.86], [-3.149, 1.821, -7.86], [-4.728, 2.725, -7.322], [-6.281, 0.002, -7.322], [-1.565, 2.721, -7.303], [-3.153, 5.445, -7.303], [-3.151, 5.445, -5.424], [-4.725, 2.728, -5.438], [0.005, 0.004, -5.438], [-1.569, 2.721, -5.424], [-4.721, 4.539, -4.749], [-6.289, 1.815, -4.749], [-1.57, 4.542, -4.756], [-3.149, 1.818, -4.756], [-4.718, 4.54, -2.798], [-6.291, 1.816, -2.798], [-1.573, 4.54, -2.798], [-3.145, 1.816, -2.798], [-3.145, 5.448, -2.226], [-4.718, 2.724, -2.226], [0.0, 0.0, -2.226], [-1.573, 2.724, -2.226], [-3.145, 5.448, -0.334], [-4.718, 2.724, -0.334], [0.0, 0.0, -0.334], [-1.573, 2.724, -0.334], [-4.718, 4.54, 0.334], [-6.291, 1.816, 0.334], [-1.573, 4.54, 0.334], [-3.145, 1.816, 0.334], [-4.718, 4.54, 2.3], [-6.291, 1.816, 2.3], [-1.573, 4.54, 2.3], [-3.145, 1.816, 2.3], [-3.145, 5.448, 2.872], [-4.718, 2.724, 2.872], [0.0, 0.0, 2.872], [-1.573, 2.724, 2.872], [-3.145, 5.45, 4.772], [-4.715, 2.723, 4.77], [-0.005, -0.0, 4.77], [-1.576, 2.727, 4.772], [-4.72, 4.542, 5.418], [-6.291, 1.818, 5.418], [-1.576, 4.54, 5.433], [-3.143, 1.816, 5.433], [-6.288, 1.818, 7.381], [-4.721, 4.543, 7.381], [-1.581, 4.538, 7.415], [-3.138, 1.816, 7.415], [-4.725, 2.733, 7.947], [-6.285, 0.008, 7.948], [-3.164, 5.443, 7.964], [-1.553, 2.718, 7.964], [-4.722, 2.734, 9.833], [-6.292, 0.01, 9.835], [-3.192, 5.443, 9.894], [-1.529, 2.718, 9.895], [-3.14, 1.835, 10.443], [-1.583, 4.558, 10.444], [-4.77, 4.524, 10.622], [-6.241, 1.8, 10.623], [-1.166, 5.001, 12.844], [-3.544, 2.278, 12.844], [-5.212, 4.023, 13.113], [-5.788, 1.3, 13.113], [-2.102, 1.139, 14.619], [-2.61, 3.862, 14.627], [-0.336, 2.831, 14.702], [-4.378, 0.106, 14.704], [-5.838, 1.167, 16.438], [-1.34, 4.987, 16.488], [-3.374, 2.26, 16.488], [-5.164, 3.892, 16.443], [-4.481, 0.105, 18.3], [-0.232, 2.83, 18.302], [-2.014, 1.202, 18.31], [-2.695, 3.926, 18.313], [-5.829, 1.171, 20.128], [-1.329, 4.984, 20.13], [-3.384, 2.257, 20.132], [-5.173, 3.896, 20.136], [-4.502, 0.115, 21.976], [-0.208, 2.837, 21.978], [-1.989, 1.211, 21.961], [-2.72, 3.935, 21.956]]}, "structure_relaxed_in_r2scan": {"lattice_angstrom": [[0.0, 5.448, 0.0], [-6.291, 0.0, 0.0], [-0.001, -2.244, 37.993]], "species": ["As", "As", "Rh", "Rh", "Rh", "Rh", "As", "As", "N", "N", "N", "N", "Ga", "Ga", "Ga", "Ga", "N", "N", "N", "N", "Al", "Al", "Al", "Al", "N", "N", "N", "N", "Ga", "Ga", "Ga", "Ga", "N", "N", "N", "N", "Al", "Al", "Al", "Al", "N", "N", "N", "N", "Ga", "Ga", "Ga", "Ga", "N", "N", "N", "N", "Al", "Al", "Al", "Al", "N", "N", "N", "N", "Ga", "Ga", "Ga", "Ga", "N", "N", "N", "N", "Al", "Al", "Al", "Al", "N", "N", "N", "N", "Ga", "Ga", "Ga", "Ga", "As", "As", "Rh", "Rh", "Rh", "Rh", "As", "As", "Rh", "As", "As", "Rh", "As", "As", "Rh", "Rh", "Rh", "As", "As", "Rh", "As", "As", "Rh", "Rh"], "cartesian_positions_angstrom": [[-1.355, 1.863, -14.258], [-3.363, 4.588, -14.259], [-5.776, 3.478, -14.076], [-5.232, 0.755, -14.076], [-2.116, 3.403, -12.562], [-2.602, 0.679, -12.562], [-0.402, 5.177, -12.408], [-4.316, 2.454, -12.408], [-0.002, 5.403, -10.548], [-4.716, 2.679, -10.548], [-1.6, 2.76, -10.461], [-3.118, 0.036, -10.461], [-4.668, 4.549, -9.926], [-0.05, 1.825, -9.926], [-3.111, 1.807, -9.793], [-1.607, 4.531, -9.793], [-4.721, 4.529, -7.937], [-6.288, 1.805, -7.937], [-1.566, 4.547, -7.848], [-3.152, 1.823, -7.848], [-4.73, 2.726, -7.321], [-6.279, 0.002, -7.321], [-1.564, 2.721, -7.31], [-3.154, 5.445, -7.31], [-3.15, 5.445, -5.419], [-4.725, 2.728, -5.428], [0.007, 0.004, -5.428], [-1.567, 2.721, -5.419], [-4.72, 4.54, -4.753], [-6.289, 1.816, -4.753], [-1.57, 4.542, -4.762], [-3.148, 1.818, -4.762], [-4.718, 4.54, -2.798], [-6.291, 1.816, -2.798], [-1.573, 4.54, -2.798], [-3.145, 1.816, -2.798], [-3.145, 5.448, -2.226], [-4.718, 2.724, -2.226], [0.0, 0.0, -2.226], [-1.573, 2.724, -2.226], [-3.145, 5.448, -0.334], [-4.718, 2.724, -0.334], [0.0, 0.0, -0.334], [-1.573, 2.724, -0.334], [-4.718, 4.54, 0.334], [-6.291, 1.816, 0.334], [-1.573, 4.54, 0.334], [-3.145, 1.816, 0.334], [-4.718, 4.54, 2.3], [-6.291, 1.816, 2.3], [-1.573, 4.54, 2.3], [-3.145, 1.816, 2.3], [-3.145, 5.448, 2.872], [-4.718, 2.724, 2.872], [0.0, 0.0, 2.872], [-1.573, 2.724, 2.872], [-3.144, 5.449, 4.765], [-4.714, 2.721, 4.763], [-0.004, -0.003, 4.763], [-1.575, 2.725, 4.765], [-4.718, 4.54, 5.421], [-6.291, 1.816, 5.421], [-1.576, 4.538, 5.437], [-3.142, 1.814, 5.438], [-6.288, 1.813, 7.372], [-4.721, 4.537, 7.372], [-1.579, 4.534, 7.405], [-3.139, 1.81, 7.405], [-4.726, 2.728, 7.959], [-6.283, 0.004, 7.959], [-3.164, 5.436, 7.976], [-1.554, 2.712, 7.976], [-4.722, 2.732, 9.832], [-6.286, 0.008, 9.832], [-3.188, 5.436, 9.888], [-1.53, 2.712, 9.888], [-3.141, 1.828, 10.455], [-1.577, 4.552, 10.455], [-4.768, 4.523, 10.639], [-6.24, 1.799, 10.639], [-1.161, 4.977, 12.835], [-3.558, 2.253, 12.835], [-5.202, 4.0, 13.11], [-5.808, 1.276, 13.11], [-2.105, 1.133, 14.616], [-2.614, 3.857, 14.615], [-0.351, 2.845, 14.688], [-4.369, 0.121, 14.688], [-5.834, 1.198, 16.471], [-1.34, 4.997, 16.482], [-3.379, 2.273, 16.482], [-5.177, 3.922, 16.471], [-4.5, 0.122, 18.301], [-0.219, 2.846, 18.301], [-2.011, 1.253, 18.31], [-2.709, 3.977, 18.31], [-5.829, 1.209, 20.164], [-1.306, 5.0, 20.1], [-3.413, 2.276, 20.1], [-5.181, 3.933, 20.164], [-4.48, 0.148, 21.996], [-0.24, 2.872, 21.996], [-2.014, 1.215, 21.872], [-2.705, 3.939, 21.871]]}}], "run_times": ["structure search with the learned potential PET-MAD, 2 runs (104 to 204 atoms): 505 to 1,056 s each on 16 vCPUs (AMD EPYC).", "r²SCAN relaxation in our DFT code (104 atoms): 195 s on 16 vCPUs (AMD EPYC).", "r²SCAN single point in our DFT code (104 atoms): 439 s on 16 vCPUs (AMD EPYC)."]}